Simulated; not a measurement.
{"formula": "RbY(SeO3)2", "space_group": "Pnma", "property": "lattice thermal conductivity", "of": {"temperature_K": 300}, "method": {"name": "the phonons' Boltzmann equation with three-phonon, four-phonon and isotope scattering, and wave-like tunnelling between branches, on forces from r²SCAN", "program": "The DFT code, phono3py 4.13 and FourPhonon 1.3, with our own scripts for the force constants", "known_error": "In our test of r²SCAN near 300 K on 7 crystals with such strongly damped phonons, it was typically a factor of 1.4 from the measured value, and mostly too low."}, "notes": ["The conductivity is a mean over directions, for the perfect lattice as it is at 0 K, whether or not that survives to this temperature.", "The force constants were fitted to the forces in 36 randomly displaced supercells, with Born charges found by perturbation theory with r²SCAN.", "The strongest bonds set the cubic forces' share, which says little of a loosely held atom.", "The carriers' medians are weighted by the heat that each mode carries, and that of the free path needn't be the product of the other two. These medians follow whichever modes still carry the heat, so more scattering can raise them.", "The carriers' speed along a direction is only its part that way, and the figures that name no direction are of the mean.", "Branches are counted from the lowest at each wavevector.", "The phonons' mesh has 105 wavevectors, and a listed mode's share of the heat is that of all its equivalent wavevectors together. The modes nearest Γ also stand for the longer waves that the mesh misses, so their shares, and those of the lowest frequencies, depend on the mesh. The four-phonon rates are sampled at random, so the lifetime and share of a mode that is scattered mostly that way can be far off.", "Tunnelling between branches is in the conductivity, and is left out of the shares of the heat and of the medians.", "An element's sites are numbered in the order in which the structure lists them.", "Wavevectors q are in the reciprocal axes of the conventional cell.", "The remaining notes are on the crystal's structure and ground state.", "The gap in r²SCAN is typically 20 to 30% too narrow, by our tests."], "caution": "Some of these results are doubtful; see the notes after them.", "values": {"conductivity_W_per_m_K": 1.1, "conductivity_by_axis_W_per_m_K": {"a": 0.71, "b": 1.8, "c": 0.94}, "isotopically_pure_conductivity_W_per_m_K": 1.2, "conductivity_in_100_nm_grains_W_per_m_K": 1.0, "conductivity_by_axis_within_one_100_nm_grain_W_per_m_K": {"a": 0.62, "b": 1.6, "c": 0.8}, "frequency_below_which_heat_is_carried_in_100_nm_grains_cm-1": {"50%": 41, "90%": 187}, "percent_of_heat_by_the_lowest_three_branches_in_100_nm_grains": 47, "lattice_thermal_diffusivity_mm2_per_s": 0.62, "isochoric_heat_capacity_MJ_per_m3_K": 1.85, "heat_carriers": {"median_free_path_nm": 12, "median_speed_km_per_s": 1.9, "median_lifetime_ps": 6.2, "percent_of_heat_capacity_that_carries_half_the_heat": 0.68}, "heat_carriers_along_the_best_direction": {"median_speed_km_per_s": 1.7, "median_lifetime_ps": 4.5, "percent_of_heat_capacity_that_carries_half_the_heat": 0.54}, "heat_carriers_along_the_worst_direction": {"median_speed_km_per_s": 1.3, "median_lifetime_ps": 12, "percent_of_heat_capacity_that_carries_half_the_heat": 0.18}, "frequency_below_which_heat_is_carried_cm-1": {"50%": 39, "90%": 166}, "percent_of_heat_by_frequency_cm-1": {"0 to 50": 68, "50 to 100": 15, "100 to 150": 5, "150 to 200": 4, "200 to 250": 2, "250 to 300": 2, "over 300": 4}, "percent_of_heat_by_branch": {"1": 19, "2": 24, "3": 9, "4": 9, "5": 4, "6": 4, "7 to 120": 30}, "modes_that_carry_the_most_heat": [{"branch": 2, "at": "q = (0, 0, 1/5)", "equivalent_wavevectors": 2, "frequency_cm-1": 19, "speed_km_per_s": 2.4, "lifetime_ps": 38, "percent_of_heat": 5.3}, {"branch": 4, "at": "q = (0, 1/7, 0)", "equivalent_wavevectors": 2, "frequency_cm-1": 41, "speed_km_per_s": 4.5, "lifetime_ps": 9.2, "percent_of_heat": 5.0}, {"branch": 2, "at": "q = (0, 1/7, 0)", "equivalent_wavevectors": 2, "frequency_cm-1": 21, "speed_km_per_s": 2.5, "lifetime_ps": 25, "percent_of_heat": 4.4}, {"branch": 1, "at": "q = (1/3, 1/7, 1/5)", "equivalent_wavevectors": 8, "frequency_cm-1": 23, "speed_km_per_s": 1.8, "lifetime_ps": 12, "percent_of_heat": 3.4}, {"branch": 2, "at": "q = (1/3, 0, 1/5)", "equivalent_wavevectors": 4, "frequency_cm-1": 25, "speed_km_per_s": 2.2, "lifetime_ps": 14, "percent_of_heat": 3.0}, {"branch": 6, "at": "q = (0, 1/7, 1/5)", "equivalent_wavevectors": 4, "frequency_cm-1": 49, "speed_km_per_s": 3.3, "lifetime_ps": 6.2, "percent_of_heat": 3.0}, {"branch": 2, "at": "q = (1/3, 0, 0)", "equivalent_wavevectors": 2, "frequency_cm-1": 17, "speed_km_per_s": 2.0, "lifetime_ps": 23, "percent_of_heat": 2.7}, {"branch": 5, "at": "q = (1/3, 1/7, 0)", "equivalent_wavevectors": 4, "frequency_cm-1": 46, "speed_km_per_s": 3.5, "lifetime_ps": 4.5, "percent_of_heat": 2.6}], "heat_capacity_weighted_anharmonic_linewidth_percent_of_frequency": 4.6, "that_linewidth_without_four_phonon_scattering_percent": 2.9, "cubic_forces_at_classical_thermal_displacements_percent_of_harmonic": 17, "four_phonon_percent_of_heat_carrying_phonons_scattering": 28, "tunnelling_percent_of_conductivity": 30}, "structure": {"cell": {"a": 13.838, "b": 5.78, "c": 8.812}, "sites": [["Rb", "4c", 0.1265, 0.25, 0.009], ["Y", "4c", 0.399, 0.25, 0.1904], ["Se", "4c", 0.2028, 0.25, 0.4824], ["Se", "4c", 0.4379, 0.25, 0.7856], ["O", "4c", 0.3191, 0.25, 0.4172], ["O", "4c", 0.4749, 0.25, 0.9677], ["O", "8d", -0.0001, 0.5216, 0.2122], ["O", "8d", 0.205, 0.0211, 0.6029]], "relaxed_in": "r²SCAN", "starting_structure": "a measured one from the Crystallography Open Database"}, "ground_state": {"method": "r²SCAN", "program": "dft", "energy_above_hull_meV_per_atom": 0, "magnetic_order": "none"}, "notes_on_the_results": {"notes": ["The conductivity would be 34% higher without four-phonon scattering, and unchanged in the relaxation-time approximation.", "Our own correction for the longest sound waves, which phono3py's mesh samples poorly, gives 13% of the conductivity.", "The grains' walls are taken to scatter every phonon. The conductivity in grains includes 0.35 W/(m K) of tunnelling, which was calculated again with the walls' scattering added to the modes' widths. The values by axis within one grain include tunnelling.", "Tunnelling isn't calculated again for the mean values without four-phonon scattering and with one isotope of each element, but is held at 0.35 W/(m K).", "By the fitted force constants, the lowest optical mode at Γ is 42 cm⁻¹, with 32% of its kinetic energy on Se (17% on Se1 and 15% on Se2), 31% on Rb, 20% on Y and 18% on O; and the lowest mode of the waves that double the cell, at q = (1/2, 0, 0), is 22 cm⁻¹, with 39% of its kinetic energy on Se (21% on Se1 and 18% on Se2), 23% on O, 20% on Y and 18% on Rb. Under 40 cm⁻¹ the fit can be off by tens of cm⁻¹, and can hide a weak instability. A mode can be low because its atoms are heavy, so these shares needn't show which atom is held most loosely.", "At 300 K its phonons are strongly damped. Heat then also shifts their frequencies, which is left out, and can change the value by a third or more.", "A separate calculation of its harmonic spectrum, by frozen waves, found no imaginary mode at its own wavevectors."]}, "run_times": {"this_property": ["Drawing of randomly displaced supercells: 3 s on 4 vCPUs (Intel Xeon).", "r²SCAN single point, 40 runs: from 22 s (120 atoms, 2 k-points) to 3.9 min (200 atoms, 2 k-points) on 4 vCPUs, summing to 61 min.", "r²SCAN DFPT permittivity and Born charges with their ground state (40 atoms, 12 k-points, further k-points of its own for the field's response): 2.0 min on 4 vCPUs (Intel Xeon 6975P-C).", "phono3py and FourPhonon, phonon Boltzmann transport with three-phonon scattering and randomly sampled four-phonon processes, after a fit of force constants to given forces (40 atoms, 105 three-phonon q-points): 8.1 min on 16 vCPUs (AMD EPYC).", "Together these used 6.4 vCPU-hours."]}}